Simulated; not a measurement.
{"formula": "AcCr(PO4)2", "space_group": "P-3", "property": "relaxed structure and formation energy", "method": {"name": "r²SCAN+U (U = 1 eV on Cr)", "program": "dft", "known_error": "On oxides and halides with a U in our tests, it missed measured formation enthalpies by 0.03 eV per atom and volumes by 1% on average."}, "notes": ["A learned potential took the relaxation's first steps, and DFT finished it. No distortion of lower symmetry was looked for, except any that an order of spins or orbitals brings, so the crystal may be unstable against one.", "The values with spin–orbit coupling rest on a further run, with no atom moved and the spins started along c. All the others leave it out.", "The hull is built from a list of measured and predicted phases of these elements, in the same method. Most of those were relaxed by a learned potential and then loosely by DFT, which in a few left the potential's cell as it was.", "The energies of the metals with a U, and of O₂, F₂ and Cl₂, each have a shift that is fitted to measured formation enthalpies.", "A label such as O1 counts that element's sites, in the structure's order.", "Our list of phases has no other structure of this formula, so none was compared.", "Actinium has no stable isotope, so this crystal is radioactive.", "In our tests on oxides, the gap in r²SCAN with a U missed measured ones by 0.5 eV on average, and was about as often too wide as too narrow.", "r²SCAN+U can choose the wrong magnetic order, or give one to a crystal that really has none."], "caution": "Some of these results are doubtful; see the notes after them.", "values": {"formation_energy_eV_per_atom": -2.952, "energy_above_hull_meV_per_atom": 0, "band_gap_eV": 3.8, "gap_is_direct": false, "least_direct_gap_eV": 3.85, "density_g_per_cm3": 5.25, "volume_Å3_per_atom": 12.36, "magnetic_order": "ferromagnetic", "kind_of_order_is_decided_in_this_method": false, "net_moment_μB_per_formula_unit": 3.0, "formation_energy_with_spin_orbit_eV_per_atom": -2.949, "band_gap_with_spin_orbit_eV": 3.79, "dimensions_of_bonding": 3, "is_polar": false, "nearest_neighbours_Å": {"P–O": 1.53, "Cr–O": 1.97, "Ac–O": 2.76}, "neighbours": {"Cr": "6 O at 1.97 Å [CrO₆ octahedron, angles 84 to 96°]", "Ac": "12 O (6 at 2.76 and 6 at 2.85 Å) [distorted AcO₁₂ cuboctahedron]", "P": "4 O (3 at 1.53 and 1 at 1.54 Å)", "O1": "1 P at 1.54 Å and 3 Ac at 2.85 Å", "O2": "1 P at 1.53 Å, 1 Cr at 1.97 Å (P–O–Cr 141°) and 1 Ac at 2.76 Å"}, "shortest_distances_of_other_pairs_Å": {"Cr–Ac": 3.55}, "lowest_mixture_of_other_formulas": [{"formula": "AcPO4", "space_group": "P2_1/c", "share_of_atoms": 0.5, "formation_energy_eV_per_atom": -3.432, "structure_is_by_analogy": true}, {"formula": "CrPO4", "space_group": "Imma", "share_of_atoms": 0.5, "formation_energy_eV_per_atom": -2.47, "structure_is_from": "the Materials Project"}], "energy_above_that_mixture_meV_per_atom": -1}, "structure": {"cell": {"a": 4.909, "c": 7.107}, "sites": [["Cr", "1a", 0, 0, 0], ["Ac", "1b", 0, 0, 0.5], ["P", "2d", "1/3", "2/3", 0.2375], ["O", "2d", "1/3", "2/3", 0.4545], ["O", "6g", 0.0735, 0.3391, 0.1759]], "relaxed_in": "r²SCAN+U (U = 1 eV on Cr)", "before_relaxation": {"source": "a calculated one from the Alexandria database", "space_group": "P-3", "cell": {"a": 4.993, "c": 7.165}, "sites": [["Cr", "1a", 0, 0, 0], ["Ac", "1b", 0, 0, 0.5], ["P", "2d", "1/3", "2/3", 0.2418], ["O", "2d", "1/3", "2/3", 0.4584], ["O", "6g", 0.0831, 0.3388, 0.1797]]}}, "notes_on_the_results": {"notes": ["The lowest orders that were compared lie within 1 meV per magnetic atom of each other, so in this method the crystal would order only below about 10 K, if at all, unless other pairs of spins couple more strongly.", "Through its 6 O, Cr shares faces with 2 Ac, and corners with 6 P. Through its 12 O, Ac shares faces with 2 Cr, and edges with 6 Ac and 6 P. Through its 4 O, P shares edges with 3 Ac, and corners with 3 Cr.", "The formation energy is relative to Cr's fitted energy, fcc Ac, black P (measured enthalpies usually start from red P or else from white P, which lies higher) and O₂'s fitted energy.", "The magnetic order is undecided, since the lowest states are too close to rank with confidence.", "The gap depends on the order: in r²SCAN+U and on the same k-points, another state, with opposed spins and no net moment, has a gap that is 0.12 eV wider.", "Occupations of the d shells' natural orbitals, out of 1 for each spin, with U = 1 eV on Cr: Cr, majority 0.98 × 3, 0.28 × 2 and minority 0.22 × 2, 0.09, 0.07 × 2.", "The band gap is indirect, from L to a point near k = (0.34, −0.28, 0.37). Both edges of the gap belong to the majority spin. The least direct gap within one spin lies at L. Here k is in the reciprocal axes of the conventional cell."]}, "run_times": {"relaxation_and_ground_state": ["The learned potential PET-OMat, first guess at the structure, which DFT may not use (12 atoms): 14 s on 4 vCPUs (AMD EPYC).", "r²SCAN+U single point, 5 runs: from 10 s (12 atoms, 48 k-points, spin-polarised, light settings) to 21 s (12 atoms, 72 k-points, spin-polarised) on 4 vCPUs (Intel Xeon), summing to 74 s.", "r²SCAN+U single point, 4 runs (spin-polarised): from 10 s (24 atoms, 24 k-points, light settings) to 17 s (12 atoms, 288 k-points) on 16 vCPUs, summing to 52 s.", "r²SCAN+U relaxation (12 atoms, 72 k-points, spin-polarised, 9 steps): 41 s on 16 vCPUs (AMD EPYC).", "r²SCAN+U single point with band energies, 2 runs (12 atoms, 288 k-points, spin-polarised): 25 s (bands at 52 k-points) and 32 s (bands at 89 k-points) on 16 vCPUs (Intel Xeon).", "r²SCAN+U single point with band energies (12 atoms, 48 k-points, bands at 14 k-points, spin-polarised): 21 s on 4 vCPUs (Intel Xeon).", "r²SCAN+U+SOC single point with band energies (12 atoms, 48 k-points, bands at 14 k-points): 39 s on 16 vCPUs (Intel Xeon).", "Together these used 58 vCPU-minutes."]}}